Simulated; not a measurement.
{"formula": "Ta3Mo2Pd", "space_group": "P4/mmm", "property": "Bader charges", "method": {"name": "r²SCAN, with Bader's analysis of the density", "program": "our DFT code", "known_error": "In our tests on over 100 crystals, our DFT code's and VASP's mean charges of an element differed by 0.01 e in the median, and by about 0.3 e at most, in perchlorates, where our DFT code's match a calculation with all the electrons."}, "notes": ["Sites are numbered by element in the order of the structure's list, and are given only where an element's atoms differ by 0.05 e or more.", "A Bader charge is not an oxidation state: in a salt it's usually smaller, and in an alloy it also counts how the atoms share the space.", "Our own script averages the atoms' charges, and gives any maximum of the density on a bond between two like atoms of a non-metal or metalloid to those atoms.", "Electrons between the atoms, as in an electride, count as an atom's unless the density has a maximum there.", "The values leave out spin–orbit coupling."], "structure": {"cell": {"a": 3.247, "c": 9.483}, "sites": [["Ta", "1a", 0, 0, 0], ["Ta", "2g", 0, 0, 0.3258], ["Mo", "2h", 0.5, 0.5, 0.1714], ["Pd", "1d", 0.5, 0.5, 0.5]], "relaxed_in": "r²SCAN", "starting_structure": "a calculated one from the Alexandria database"}, "values": {"mean_charges_e": {"Ta": 0.78, "Mo": -0.57, "Pd": -1.19}, "charges_of_unlike_sites_e": {"Ta1": 0.64, "Ta2": 0.84}, "mean_basin_volumes_Å3": {"Ta": 15.3, "Mo": 17.5, "Pd": 19.2}}, "ground_state": {"method": "r²SCAN", "program": "our DFT code", "energy_above_hull_meV_per_atom": 57, "magnetic_order": "none"}, "run_times": {"this_property": ["Our DFT code, r²SCAN single point with Bader charges (6 atoms, 864 k-points): 29 s on 4 vCPUs (AMD EPYC)."]}}